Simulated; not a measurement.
{"formula": "Cs3IBr2", "space_group": "P-3m1", "property": "spin–orbit splittings at the band edges", "method": {"name": "r²SCAN with spin–orbit coupling", "program": "dft", "known_error": "In our tests on 11 semiconductors with no atom heavier than tellurium, r²SCAN's split-off energies were typically 5% under the measured ones (in Carrier and Wei, arXiv:cond-mat/0403409), while its gaps are usually too narrow, and its spin splittings have had only one test against measurement (Sakano et al., arXiv:1205.3005)."}, "notes": ["The bands, and so the gap, were made self-consistent with spin–orbit coupling, with no atom moved.", "The crystal has an inversion, which with time reversal keeps every level twofold, so no band's spins are split.", "The remaining notes are on the crystal's structure and ground state.", "The gap of a halide in r²SCAN+rVV10 is typically 25 to 35% too narrow, by our tests.", "With spin–orbit coupling a gap in r²SCAN+rVV10 is usually too narrow, so it needn't be nearer the real one than the gap without."], "values": {"r²SCAN_gap_without_the_coupling_eV": 4.51, "r²SCAN_gap_with_the_coupling_eV": 4.22, "valence_top_at": "Γ", "conduction_bottom_at": "Γ", "valence_spin_splitting_meV": 0, "valence_spin_splitting_coefficient_α_eV_Å": 0, "conduction_spin_splitting_meV": 0, "conduction_spin_splitting_coefficient_α_eV_Å": 0}, "structure": {"cell": {"a": 5.211, "c": 12.759}, "sites": [["Cs", "1a", 0, 0, 0], ["Cs", "2d", "1/3", "2/3", 0.3171], ["I", "1b", 0, 0, 0.5], ["Br", "2d", "1/3", "2/3", 0.8416]], "relaxed_in": "r²SCAN+rVV10", "starting_structure": "a calculated one from the Open Quantum Materials Database"}, "ground_state": {"method": "r²SCAN+rVV10", "program": "dft", "energy_above_hull_meV_per_atom": 44, "magnetic_order": "none"}, "notes_on_the_results": {"notes": ["Without the coupling, the valence edge at Γ has three levels within 247 meV. With it, the second pair of levels there lies 186 meV lower than the first, and the third 816 meV lower. The closest fit to one threefold level has a split-off energy of 691 meV. That doesn't count as a value, since without the coupling another level lies 596 meV lower, and the coupling here may be strong enough to mingle the two.", "Without the coupling, the conduction edge isn't a threefold level that lies clear of the other bands, so it gets no split-off energy."]}, "run_times": {"this_property": ["r²SCAN single point, 2 runs (6 atoms): 6 s (36 k-points) and 7 s (144 k-points) on 4 vCPUs (AMD EPYC).", "r²SCAN single point with band energies, 2 runs (6 atoms, 36 k-points): 6 s (bands at 3 k-points) and 11 s (bands at 51 k-points) on 4 vCPUs.", "r²SCAN+SOC single point with band energies (6 atoms, 36 k-points, with a search for the band edges over many further k-points): 8 s on 16 vCPUs (AMD EPYC).", "Together these used 4.1 vCPU-minutes."]}}